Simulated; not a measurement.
{"formula": "Mo3B2", "space_group": "P4/mbm", "property": "lattice thermal conductivity", "of": {"temperature_K": 600}, "method": {"name": "the phonons' Boltzmann equation with three-phonon, four-phonon and isotope scattering but none by electrons, and wave-like tunnelling between branches, on forces from r²SCAN", "program": "The DFT code, phono3py 4.13 and FourPhonon 1.3, with our own scripts for the force constants", "known_error": "In our test on six metals, against the lattice's part in published calculations that have the electrons' scattering, three came within 15% and three were about 2 to 4 times too high, and four carbides and nitrides that we checked for their high values were 4 to 9 times too high."}, "notes": ["The conductivity is a mean over directions, for the perfect lattice as it is at 0 K, whether or not that survives to this temperature.", "The force constants were fitted to the forces in 82 randomly displaced supercells, without the long-range forces of Born charges, which need a gap.", "In r²SCAN the crystal has no gap, or one of under 0.1 eV. Heat that electrons carry, which is most of a good metal's, is left out, and so is their scattering of phonons. In our test, InAs, InSb and black phosphorus, whose calculated gaps are under 0.1 eV, came within 13% of their measured conductivities. Cu, TiC and θ-TaN came within 15% of the lattice's part in published calculations that have that scattering, but W was 4 times as high. Al was about 2 to 3.5 times as high as published even without it. TiN, HfN, TaC and NbC, which were checked for their high values, were 4 to 9 times as high as published lattice parts.", "The strongest bonds set the cubic forces' share, which says little of a loosely held atom.", "The carriers' medians are weighted by the heat that each mode carries, and that of the free path needn't be the product of the other two. These medians follow whichever modes still carry the heat, so more scattering can raise them.", "Branches are counted from the lowest at each wavevector.", "The phonons' mesh has 1,215 wavevectors, and a listed mode's share of the heat is that of all its equivalent wavevectors together. The modes nearest Γ also stand for the longer waves that the mesh misses, so their shares, and those of the lowest frequencies, depend on the mesh.", "Tunnelling between branches is in the conductivity, and is left out of the shares of the heat and of the medians. Tunnelling isn't calculated again for any figure in grains, with one isotope or without four-phonon scattering.", "The grains' walls are taken to scatter every phonon.", "The heat capacity and the diffusivity too are the vibrations' alone.", "The supercells' electrons are smeared by 0.2 eV, which weakens any anomaly that comes from the Fermi surface.", "Wavevectors q are in the reciprocal axes of the conventional cell."], "caution": "Some of these results are doubtful; see the notes after them.", "structure": {"cell": {"a": 6.01, "c": 3.145}, "sites": [["Mo", "2a", 0, 0, 0], ["Mo", "4h", 0.1729, 0.6729, 0.5], ["B", "4g", 0.3877, 0.8877, 0]], "relaxed_in": "r²SCAN", "starting_structure": "a calculated one from the Materials Project"}, "values": {"conductivity_W_per_m_K": 18, "conductivity_by_axis_W_per_m_K": {"a": 16, "b": 16, "c": 21}, "isotopically_pure_conductivity_W_per_m_K": 29, "conductivity_in_100_nm_grains_W_per_m_K": 13, "lattice_thermal_diffusivity_mm2_per_s": 5.2, "isochoric_heat_capacity_MJ_per_m3_K": 3.42, "heat_carriers": {"median_free_path_nm": 32, "median_speed_km_per_s": 2.6, "median_lifetime_ps": 13, "percent_of_heat_capacity_that_carries_half_the_heat": 3.8}, "frequency_below_which_heat_is_carried_cm-1": {"50%": 136, "90%": 202}, "percent_of_heat_by_frequency_cm-1": {"0 to 50": 7, "50 to 75": 7, "75 to 100": 8, "100 to 125": 17, "125 to 150": 23, "150 to 175": 15, "175 to 200": 11, "200 to 225": 6, "over 225": 4}, "percent_of_heat_by_branch": {"1": 17, "2": 15, "3": 26, "4": 11, "5": 5, "6": 4, "7 to 30": 22}, "modes_that_carry_the_most_heat": [{"branch": 3, "at": "q = (1/9, 0, 0)", "equivalent_wavevectors": 4, "frequency_cm-1": 48, "speed_km_per_s": 7.7, "lifetime_ps": 38, "percent_of_heat": 2.6}, {"branch": 3, "at": "q = (2/9, 1/9, 1/15)", "equivalent_wavevectors": 16, "frequency_cm-1": 116, "speed_km_per_s": 6.4, "lifetime_ps": 15, "percent_of_heat": 2.0}, {"branch": 3, "at": "q = (1/9, 0, 1/15)", "equivalent_wavevectors": 8, "frequency_cm-1": 74, "speed_km_per_s": 7.5, "lifetime_ps": 12, "percent_of_heat": 1.5}, {"branch": 3, "at": "q = (1/9, 1/9, 1/15)", "equivalent_wavevectors": 8, "frequency_cm-1": 87, "speed_km_per_s": 7.2, "lifetime_ps": 13, "percent_of_heat": 1.4}, {"branch": 3, "at": "q = (2/9, 1/9, 2/15)", "equivalent_wavevectors": 16, "frequency_cm-1": 141, "speed_km_per_s": 4.8, "lifetime_ps": 18, "percent_of_heat": 1.4}, {"branch": 3, "at": "q = (1/9, 1/9, 0)", "equivalent_wavevectors": 4, "frequency_cm-1": 66, "speed_km_per_s": 7.3, "lifetime_ps": 23, "percent_of_heat": 1.3}, {"branch": 3, "at": "q = (1/9, 0, 2/15)", "equivalent_wavevectors": 8, "frequency_cm-1": 115, "speed_km_per_s": 6.3, "lifetime_ps": 18, "percent_of_heat": 1.2}, {"branch": 3, "at": "q = (1/9, 1/9, 2/15)", "equivalent_wavevectors": 8, "frequency_cm-1": 123, "speed_km_per_s": 6.1, "lifetime_ps": 18, "percent_of_heat": 1.1}], "heat_capacity_weighted_anharmonic_linewidth_percent_of_frequency": 0.44, "cubic_forces_at_classical_thermal_displacements_percent_of_harmonic": 16, "four_phonon_percent_of_heat_carrying_phonons_scattering": 13, "tunnelling_percent_of_conductivity": 1}, "ground_state": {"method": "r²SCAN", "program": "dft", "energy_above_hull_meV_per_atom": 21, "magnetic_order": "none"}, "notes_on_the_results": {"notes": ["Its phonons live so long that scattering by electrons, which is left out, may well dominate. So the conductivity may be several times too high, and fall too fast with temperature.", "The conductivity would be 17% higher without four-phonon scattering, and 2% lower in the relaxation-time approximation.", "Our own correction for the longest sound waves, which phono3py's mesh samples poorly, gives 5% of the conductivity.", "A separate calculation of its harmonic spectrum, by frozen waves, found no imaginary mode at its own wavevectors."]}, "run_times": {"this_property": ["Drawing of randomly displaced supercells: 1 s on 4 vCPUs (AMD EPYC).", "r²SCAN single point, 86 runs: from 10 s (30 atoms, 48 k-points) to 99 s (50 atoms, 48 k-points) on 16 vCPUs, summing to 56 min.", "phono3py and FourPhonon, phonon Boltzmann transport with three-phonon scattering and randomly sampled four-phonon processes, after a fit of force constants to given forces (10 atoms, 1,215 three-phonon q-points): 3.5 min on 16 vCPUs (AMD EPYC).", "Together these used 16 vCPU-hours."]}}